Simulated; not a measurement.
{"formula": "Sr2ScGaO5", "space_group": "Ima2", "property": "dielectric response", "method": {"name": "r²SCAN perturbation theory, at 0 K", "program": "dft", "known_error": "In our tests against measurements, in r²SCAN, electronic permittivities under 5, in transition metals' compounds, were typically 10% off (4 crystals), and static ones under 20 were 4% off (85, mostly measured at room temperature)."}, "notes": ["The indices and the reflectance, at normal incidence, hold well below the gap and above the vibrations, and the polarisability is by Clausius and Mossotti's relation. A single permittivity is a mean over directions, and the single index and the reflectance follow from the mean electronic permittivity. The principal indices are listed lowest first, and the birefringence is their spread.", "Tensors have x along a and y in the plane of a and b, and a Born tensor is that of the atom at its site's listed position, with a row for each direction of the field. An element's sites are numbered in the structure's order.", "The listed frequencies are harmonic, at Γ and transverse, with each degenerate set given once. Stability away from Γ wasn't calculated.", "The static permittivity is for a cell that keeps its shape, so it leaves out any part from a piezoelectric strain.", "The remaining notes are on the crystal's structure and ground state.", "The gap in r²SCAN is typically 20 to 30% too narrow, by our tests."], "structure": {"cell": {"a": 15.112, "b": 5.925, "c": 5.697}, "sites": [["Sr", "8c", 0.1116, 0.0205, 0], ["Sc", "4a", 0, 0, 0.4937], ["Ga", "4b", 0.25, 0.5722, 0.0238], ["O", "4b", 0.25, 0.6592, 0.3447], ["O", "8c", 0.012, 0.7465, 0.2459], ["O", "8c", 0.1441, 0.0663, 0.4721]], "relaxed_in": "r²SCAN", "starting_structure": "a calculated one from the Materials Project"}, "values": {"static_permittivity": 15.7, "electronic_permittivity": 3.65, "ionic_permittivity": 12.0, "refractive_index": 1.91, "principal_refractive_indices": [1.891, 1.915, 1.925], "birefringence": 0.033, "reflectance_below_the_gap": 0.098, "electronic_polarisability_Å3_per_formula_unit": 14.3, "static_permittivity_tensor": [[12.3, 0, 0], [0, 13.9, 0], [0, 0, 20.8]], "electronic_permittivity_tensor": [[3.58, 0, 0], [0, 3.7, 0], [0, 0, 3.67]], "born_charges_e": [{"site": "Sr", "mean": 2.42, "tensor": [[2.3, 0, -0.06], [-0.08, 2.56, 0.03], [-0.08, 0.07, 2.41]]}, {"site": "Sc", "mean": 4.04, "tensor": [[3.42, 0.26, 0], [-0.28, 4.46, 0], [0, 0, 4.23]]}, {"site": "Ga", "mean": 2.73, "tensor": [[3.12, 0, 0], [0, 2.4, 0.08], [0, -0.19, 2.66]]}, {"site": "O1", "mean": -2.14, "tensor": [[-1.97, 0, 0], [0, -1.97, -0.49], [0, -0.53, -2.47]]}, {"site": "O2", "mean": -2.57, "tensor": [[-1.77, 0, 0], [0.01, -3.06, -0.78], [0, -0.81, -2.88]]}, {"site": "O3", "mean": -2.17, "tensor": [[-2.82, 0.27, -0.06], [0.38, -1.95, 0.05], [-0.1, 0.01, -1.74]]}], "infrared_active_frequencies_cm-1": [89, 96, 110, 118, 126, 135, 153, 160, 174, 175, 179, 187, 195, 202, 224, 225, 229, 240, 272, 276, 284, 305, 308, 308, 321, 343, 348, 377, 405, 407, 448, 503, 517, 530, 600, 605, 661, 700, 714], "permittivity_that_each_adds": [0.02, 1.63, 0.02, 0.99, 0.02, 0.01, 0.02, 0.06, 0.39, 0.22, 0.38, 0.9, 0.63, 0.06, 0.1, 0.45, 0.39, 0.0, 0.02, 0.45, 0.02, 0.96, 1.31, 0.85, 0.63, 0.29, 0.04, 0.02, 0.0, 0.1, 0.02, 0.33, 0.0, 0.34, 0.08, 0.1, 0.18, 0.0, 0.0], "other_optical_frequencies_cm-1": [101, 121, 147, 202, 214, 258, 285, 351, 417, 453, 631, 738], "highest_polar_longitudinal_frequency_cm-1": 735}, "ground_state": {"method": "r²SCAN", "program": "dft", "energy_above_hull_meV_per_atom": 0, "magnetic_order": "none"}, "notes_on_the_results": {"notes": ["Of the 12.0 that the ions add to the mean permittivity, 1.63 comes from the vibration at 96 cm⁻¹ (kinetic energy 43% Sr, 32% Ga and 24% O), 1.31 from that at 308 cm⁻¹ (77% O and 13% Ga) and 0.99 from that at 118 cm⁻¹ (51% Sr, 29% O and 20% Ga). The polar vibrations' mean frequency, weighted by what each adds and taken over inverse squares, is 173 cm⁻¹.", "The lowest optical vibration's kinetic energy is 87% Sr and 12% O, and the highest one's 96% O."]}, "run_times": {"this_property": ["r²SCAN DFPT Γ-point phonons, permittivity and Born charges with their ground state (18 atoms, 32 k-points, 32-point k-mesh for the density and further k-points of its own for the field's response): 6.7 min on 4 vCPUs (AMD EPYC 7R43)."]}}